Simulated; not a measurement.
{"formula": "CdPSe2S", "space_group": "C2/m", "property": "spin–orbit splittings at the band edges", "method": {"name": "r²SCAN with spin–orbit coupling", "program": "dft", "known_error": "In our tests on 11 semiconductors with no atom heavier than tellurium, r²SCAN's split-off energies were typically 5% under the measured ones (in Carrier and Wei, arXiv:cond-mat/0403409), while its gaps are usually too narrow, and its spin splittings have had only one test against measurement (Sakano et al., arXiv:1205.3005)."}, "notes": ["The bands, and so the gap, were made self-consistent with spin–orbit coupling, with no atom moved.", "The crystal has an inversion, which with time reversal keeps every level twofold, so no band's spins are split.", "Coordinates of k are in the reciprocal axes of the conventional cell.", "The remaining notes are on the crystal's structure and ground state.", "The gap in r²SCAN+rVV10 is typically 20 to 30% too narrow, by our tests."], "structure": {"cell": {"a": 6.35, "b": 11.241, "c": 6.998, "beta": 105.96}, "sites": [["Cd", "4g", 0, 0.1674, 0], ["P", "4i", 0.4573, 0, 0.8326], ["Se", "8j", 0.2398, 0.3398, 0.2669], ["S", "4i", 0.2573, 0, 0.2435]], "relaxed_in": "r²SCAN+rVV10", "starting_structure": "a calculated one, made by putting other elements into a structure from the Materials Project or the Crystallography Open Database and relaxing it with the learned potential PET-OMat"}, "values": {"r²SCAN_gap_without_the_coupling_eV": 1.79, "r²SCAN_gap_with_the_coupling_eV": 1.78, "valence_top_at": "near k = (0.29, 1, −0.33)", "conduction_bottom_at": "Γ", "valence_spin_splitting_meV": 0, "valence_spin_splitting_coefficient_α_eV_Å": 0, "conduction_spin_splitting_meV": 0, "conduction_spin_splitting_coefficient_α_eV_Å": 0}, "ground_state": {"method": "r²SCAN+rVV10", "program": "dft", "energy_above_hull_meV_per_atom": 1, "magnetic_order": "none"}, "notes_on_the_results": {"notes": ["Without the coupling, neither edge is a threefold level that lies clear of the other bands, so no split-off energy is given."]}, "run_times": {"this_property": ["r²SCAN single point, 2 runs (10 atoms): 10 s (36 k-points) and 25 s (180 k-points) on 4 vCPUs (Intel Xeon).", "r²SCAN single point with band energies (10 atoms, 36 k-points, bands at 109 k-points): 12 s on 16 vCPUs (Intel Xeon).", "r²SCAN single point with band energies, 4 runs (10 atoms, 36 k-points): from 16 s (bands at 10 k-points) to 21 s (bands at 27 k-points) on 4 vCPUs (Intel Xeon), summing to 74 s.", "r²SCAN+SOC single point with band energies (10 atoms, 36 k-points, with a search for the band edges over many further k-points): 8 s on 16 vCPUs (AMD EPYC).", "Together these used 13 vCPU-minutes."]}}